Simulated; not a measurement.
{"formula": "K2MgSiO4", "space_group": "Pca2_1", "property": "spin–orbit splittings at the band edges", "method": {"name": "r²SCAN with spin–orbit coupling", "program": "dft", "known_error": "In our tests on 11 semiconductors with no atom heavier than tellurium, r²SCAN's split-off energies were typically 5% under the measured ones (in Carrier and Wei, arXiv:cond-mat/0403409), while its gaps are usually too narrow, and its spin splittings have had only one test against measurement (Sakano et al., arXiv:1205.3005)."}, "notes": ["The bands, and so the gap, were made self-consistent with spin–orbit coupling, with no atom moved.", "The remaining notes are on the crystal's structure and ground state.", "The gap in r²SCAN is typically 20 to 30% too narrow, by our tests."], "values": {"r²SCAN_gap_without_the_coupling_eV": 4.9, "r²SCAN_gap_with_the_coupling_eV": 4.9, "valence_top_at": "Γ", "conduction_bottom_at": "Γ", "valence_spin_splitting_meV": 0, "valence_spin_splitting_coefficient_α_eV_Å": "under 0.05", "conduction_spin_splitting_meV": 0, "conduction_spin_splitting_coefficient_α_eV_Å": "under 0.05"}, "structure": {"cell": {"a": 10.944, "b": 5.45, "c": 15.606}, "sites": [["K", "4a", 0.0118, 0.0064, 0], ["K", "4a", 0.0123, 0.5048, 0.3764], ["K", "4a", 0.2351, 0.5546, 0.7529], ["K", "4a", 0.2393, 0.0463, 0.622], ["Mg", "4a", 0.0093, 0.5088, 0.1272], ["Mg", "4a", 0.2396, 0.0349, 0.8749], ["Si", "4a", 0.0071, 0.0097, 0.2496], ["Si", "4a", 0.235, 0.5299, 0.503], ["O", "4a", 0.0126, 0.28, 0.7255], ["O", "4a", 0.0227, 0.8249, 0.6644], ["O", "4a", 0.0854, 0.9182, 0.8281], ["O", "4a", 0.1051, 0.4127, 0.5359], ["O", "4a", 0.148, 0.0638, 0.2799], ["O", "4a", 0.1737, 0.559, 0.0853], ["O", "4a", 0.2066, 0.3455, 0.9309], ["O", "4a", 0.2084, 0.7988, 0.4602]], "relaxed_in": "r²SCAN", "starting_structure": "a calculated one from the Materials Project"}, "ground_state": {"method": "r²SCAN", "program": "dft", "energy_above_hull_meV_per_atom": 0, "magnetic_order": "none"}, "notes_on_the_results": {"notes": ["Without the coupling, neither edge is a threefold level that lies clear of the other bands, so no split-off energy is given.", "Spins at the valence edge: the band's two branches lie within 1 meV of each other. Near Γ they have no splitting that is linear in k, or one with a coefficient under 0.05 eV Å.", "Spins at the conduction edge: the band's two branches lie within 1 meV of each other. Near Γ they have no splitting that is linear in k, or one with a coefficient under 0.05 eV Å."]}, "run_times": {"this_property": ["r²SCAN+SOC single point with band energies (64 atoms, 12 k-points, with a search for the band edges over many further k-points): 10 min on 16 vCPUs (AMD EPYC)."]}}